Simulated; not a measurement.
{"material": "amorphous Si₇₈B₁₂Al₁₀ oxynitride with 16% N", "family": "silicate glasses and oxynitrides", "design": {"base": "Si", "second": "B", "second_percent": 12, "third": "Al", "third_percent": 10, "fourth": null, "fourth_percent": 0, "nitrogen": 16}, "nominal_atomic_percent": {"Al": 3.64, "B": 4.36, "N": 10.18, "O": 53.45, "Si": 28.36}, "method": "One cell of this glass, which learned potentials quenched from the melt and DFT then relaxed. One cell's values scatter about the glass's. Springs kept the hot anions from pairing. So fast a quench leaves more disorder than a real glass has, and the composition may really crystallise or unmix. VASP then calculated the cells in r²SCAN+rVV10 at one k-point, without spin. A cell counts as relaxed if no force is over 0.15 eV/Å. A learned potential proposes how the ions follow a strain or a field, and directions in which it slides are pinned. That can leave one cell's modulus a fifth too high. The moduli are Voigt's averages, an upper bound. Neighbours are counted within 1.32 times the cation's usual distance to its three nearest anions, and their means are over the cations. The mean bond length averages each kind of bond's median. The formation energy is from the elements' crystals and molecules, whose runs had their own cutoff and k-meshes, with no correction. The electrons' responses are plain r²SCAN's. The spectrum is of independent electrons on a finer mesh, with the empty bands raised by HSE06's shift. Tauc's line is fitted where α is 30,000 to 200,000 per cm, and no gap is given where it ends well below the cells' lowest transitions. The index is at 633 nm, from ε∞ in a finite field, with that spectrum's dispersion.", "check_against_measurements": {"summary": "Against measurements on dense films and bulk glasses of oxides and oxynitrides, this method's mean error, and its root-mean-square error in a change, were: density 1% low and 5% (45 cases); Young's modulus 18% low and 21% (29 cases); index 1% high and 3% (34 cases); dielectric constant κ 3% low and 37% (76 cases); Tauc gap 13% low and 23% (31 cases, and 1 with no value). Over amorphous materials of all sorts, they were 1% high and 2% for 50 bond lengths, and 1% high and 13% for 53 coordination numbers. No formation energy or thermal conductivity was compared.", "properties": {"density": {"bar": "met", "least_change_taken_as_resolved": "12%"}, "Young's modulus": {"bar": "missed, with an error in a change of 21% (23% among films), against a bar of 11% and 64% for predicting no change", "least_change_taken_as_resolved": "26%"}, "refractive index": {"bar": "missed, with an error in a change of 4.1% among films, against a bar of 3.5% and 19% for predicting no change", "least_change_taken_as_resolved": "7%"}, "dielectric constant κ": {"bar": "missed, with an error in a change of 37% (45% among films), against a bar of 15% and 90% for predicting no change", "least_change_taken_as_resolved": "57%"}, "Tauc gap": {"bar": "missed, with an error in a change of 23%, against a bar of 9% and 39% for predicting no change", "least_change_taken_as_resolved": "26%"}, "mean bond length": {"bar": "missed, with an error in a change of 2.7% among films, against a bar of 2% and 22% for predicting no change", "least_change_taken_as_resolved": "4%"}, "mean coordination number": {"bar": "missed, with an error in a change of 13% (15% among films), against a bar of 10% and 69% for predicting no change", "least_change_taken_as_resolved": "17%"}}}, "caution": "Some of these results are doubtful; see the notes after them.", "atoms_in_the_cell": {"Al": 4, "B": 4, "N": 10, "O": 53, "Si": 28}, "density_g_per_cm3": 2.441, "youngs_modulus_gpa": 93.364, "mean_coordination": 3.833, "mean_bond_length_angstrom": 1.634, "formation_energy_ev_per_atom": -2.574, "static_dielectric_constant": 4.88, "refractive_index": 1.575, "tauc_gap_ev": 5.905, "bulk_modulus_gpa": 56.942, "shear_modulus_gpa": 38.054, "electronic_dielectric_constant": 2.445, "hse06_gap_between_levels_at_gamma_ev": 4.389, "failures": [], "structure_from_the_learned_potential": {"cubic_cell_side_angstrom": 10.938, "positions_angstrom": {"Al": [[10.117, 9.374, 3.755], [1.328, 6.697, 3.862], [8.745, 7.333, 0.184], [9.248, 3.458, 2.279]], "B": [[5.241, 7.049, 8.879], [1.924, 1.628, 8.031], [7.685, 6.218, 8.895], [10.138, 10.519, 7.317]], "N": [[2.696, 9.042, 1.205], [3.344, 0.261, 10.384], [5.01, 8.191, 8.021], [2.504, 8.832, 6.432], [7.654, 3.826, 3.094], [5.128, 9.085, 10.65], [5.665, 8.488, 2.791], [1.435, 6.532, 1.993], [10.158, 0.91, 6.776], [4.298, 6.844, 1.048]], "O": [[1.306, 0.623, 8.784], [6.488, 6.776, 9.329], [5.001, 4.563, 7.722], [9.267, 2.523, 0.875], [5.092, 2.279, 9.704], [0.292, 9.248, 2.435], [2.479, 4.491, 8.938], [4.852, 7.895, 5.414], [3.285, 1.679, 8.005], [6.07, 5.099, 5.097], [1.777, 2.453, 10.579], [7.631, 2.997, 9.812], [0.622, 7.268, 10.462], [8.666, 4.939, 5.349], [5.242, 10.857, 8.505], [6.306, 2.506, 1.097], [8.736, 6.391, 9.683], [1.295, 0.006, 5.16], [9.184, 8.973, 10.833], [0.851, 10.924, 0.418], [1.09, 5.182, 4.644], [2.507, 3.309, 3.582], [0.403, 7.964, 4.787], [7.748, 5.539, 7.718], [7.357, 9.413, 8.985], [7.532, 6.51, 3.549], [3.216, 4.42, 0.543], [6.986, 3.317, 6.639], [5.71, 4.642, 10.685], [10.069, 2.112, 9.319], [1.111, 2.587, 7.527], [2.038, 0.328, 2.708], [8.303, 0.505, 10.381], [9.906, 0.129, 4.155], [3.682, 9.849, 4.043], [5.243, 4.695, 2.239], [4.242, 3.453, 5.665], [9.812, 10.174, 8.594], [9.767, 6.348, 1.218], [9.614, 3.596, 7.304], [0.592, 7.623, 7.794], [0.304, 2.47, 4.847], [8.529, 8.838, 3.285], [3.454, 1.247, 4.861], [5.165, 2.477, 3.437], [0.681, 4.778, 10.908], [3.139, 7.438, 3.467], [10.835, 3.843, 2.755], [2.513, 8.799, 9.465], [7.167, 7.602, 1.15], [10.527, 9.5, 6.47], [3.268, 6.339, 6.982], [4.171, 6.328, 9.352]], "Si": [[3.648, 5.32, 8.182], [8.29, 4.321, 6.81], [6.19, 3.101, 10.524], [6.129, 3.339, 2.479], [0.353, 6.157, 0.765], [8.68, 10.007, 9.738], [4.607, 5.172, 0.83], [5.577, 4.086, 6.283], [2.607, 0.073, 4.223], [2.844, 7.416, 1.786], [0.949, 3.714, 3.978], [10.437, 2.295, 7.752], [4.408, 8.442, 3.98], [5.755, 9.4, 8.983], [1.735, 0.865, 10.341], [2.037, 4.033, 10.455], [4.272, 1.032, 9.137], [0.908, 8.529, 6.324], [5.521, 8.069, 1.07], [1.235, 7.917, 9.188], [7.474, 5.084, 4.263], [3.82, 2.693, 4.316], [7.308, 7.93, 2.887], [3.83, 7.911, 6.734], [3.449, 9.528, 10.684], [1.408, 10.122, 1.739], [8.841, 2.036, 10.364], [10.856, 0.917, 5.175]]}}, "structure_relaxed_by_dft": {"cubic_cell_side_angstrom": 10.941, "positions_angstrom": {"Al": [[10.121, 9.374, 3.756], [1.342, 6.695, 3.866], [8.754, 7.338, 0.202], [9.256, 3.471, 2.28]], "B": [[5.238, 7.051, 8.879], [1.929, 1.628, 8.019], [7.689, 6.218, 8.905], [10.15, 10.521, 7.33]], "N": [[2.695, 9.047, 1.206], [3.348, 0.263, 10.378], [5.01, 8.198, 8.03], [2.506, 8.846, 6.438], [7.652, 3.828, 3.093], [5.129, 9.085, 10.65], [5.659, 8.478, 2.795], [1.438, 6.525, 1.998], [10.164, 0.908, 6.781], [4.298, 6.848, 1.046]], "O": [[1.302, 0.627, 8.777], [6.486, 6.772, 9.321], [4.992, 4.562, 7.725], [9.271, 2.545, 0.874], [5.09, 2.291, 9.699], [0.294, 9.251, 2.441], [2.469, 4.491, 8.944], [4.853, 7.898, 5.422], [3.291, 1.671, 7.999], [6.065, 5.104, 5.098], [1.777, 2.449, 10.576], [7.635, 2.995, 9.803], [0.634, 7.248, 10.462], [8.662, 4.95, 5.349], [5.258, 10.864, 8.509], [6.304, 2.509, 1.088], [8.733, 6.389, 9.708], [1.297, 0.014, 5.168], [9.192, 8.976, 10.854], [0.855, 10.921, 0.412], [1.106, 5.184, 4.658], [2.505, 3.302, 3.579], [0.408, 7.961, 4.787], [7.757, 5.541, 7.724], [7.368, 9.417, 9.006], [7.526, 6.511, 3.54], [3.218, 4.419, 0.537], [6.985, 3.32, 6.641], [5.718, 4.653, 10.687], [10.081, 2.123, 9.318], [1.115, 2.592, 7.519], [2.035, 0.33, 2.712], [8.324, 0.511, 10.392], [9.909, 0.123, 4.156], [3.683, 9.852, 4.033], [5.243, 4.696, 2.238], [4.242, 3.454, 5.661], [9.826, 10.174, 8.608], [9.765, 6.344, 1.232], [9.615, 3.593, 7.292], [0.595, 7.606, 7.787], [0.299, 2.47, 4.843], [8.537, 8.833, 3.279], [3.46, 1.244, 4.866], [5.163, 2.474, 3.429], [0.672, 4.765, 10.925], [3.132, 7.442, 3.469], [10.835, 3.868, 2.764], [2.504, 8.804, 9.474], [7.168, 7.611, 1.148], [10.549, 9.506, 6.48], [3.271, 6.345, 6.988], [4.164, 6.329, 9.358]], "Si": [[3.638, 5.321, 8.19], [8.291, 4.328, 6.81], [6.193, 3.11, 10.518], [6.13, 3.337, 2.474], [0.35, 6.151, 0.774], [8.695, 10.011, 9.753], [4.607, 5.178, 0.829], [5.573, 4.088, 6.286], [2.608, 0.073, 4.228], [2.84, 7.418, 1.782], [0.952, 3.719, 3.984], [10.442, 2.298, 7.748], [4.402, 8.441, 3.987], [5.766, 9.403, 8.988], [1.735, 0.86, 10.336], [2.03, 4.03, 10.462], [4.28, 1.033, 9.137], [0.911, 8.518, 6.329], [5.519, 8.076, 1.069], [1.236, 7.908, 9.186], [7.471, 5.088, 4.259], [3.82, 2.689, 4.314], [7.305, 7.935, 2.885], [3.83, 7.922, 6.744], [3.448, 9.531, 10.683], [1.409, 10.125, 1.74], [8.852, 2.047, 10.365], [10.857, 0.918, 5.175]]}}, "notes_on_the_results": {"known_limit": "Over the 6 cells of amorphous Si₇₈B₁₂Al₁₀ oxynitride with 16% N, 4 of the 26 B atoms have only two neighbours. The learned potential's fast quench often leaves such atoms, so boron's coordination here, and the properties that depend on it, needn't be a real glass's."}, "run_times": ["melt and quench on the learned potential PET-MAD-S 1.6 (with VASP's single points, to correct its pressure), 6 runs (99 atoms): 3,047 to 6,303 s each on 4 vCPUs (AMD EPYC, Intel Xeon).", "r²SCAN+rVV10 relaxation in VASP, 6 runs (99 atoms): 192 to 398 s each on 16 vCPUs (AMD EPYC, Intel Xeon).", "r²SCAN response to a field in VASP, 4 runs (99 atoms): 601 to 1,418 s each on 16 vCPUs (AMD EPYC, Intel Xeon).", "r²SCAN response to a field in VASP (again, by damped steps, as the Born charges had missed their sum rule), 3 runs (99 atoms): 1,471 to 1,995 s each on 16 vCPUs (AMD EPYC, Intel Xeon).", "r²SCAN+rVV10 force constants in VASP, 4 runs (99 atoms): 448 to 812 s each on 16 vCPUs (AMD EPYC, Intel Xeon).", "r²SCAN+rVV10 elastic constants in VASP, 6 runs (99 atoms): 485 to 798 s each on 16 vCPUs (AMD EPYC, Intel Xeon).", "HSE06 levels in VASP, 4 runs (99 atoms): 105 to 189 s each on 16 vCPUs (AMD EPYC, Intel Xeon).", "r²SCAN optical spectrum in VASP, 4 runs (99 atoms): 301 to 621 s each on 16 vCPUs (AMD EPYC)."]}